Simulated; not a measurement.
{"formula": "In8As7P", "space_group": "F-43m", "property": "core-level shift in X-ray photoemission", "of": {"line": "P 2p", "reference": "CoP, in space group 62"}, "method": {"name": "r²SCAN without spin–orbit coupling, with a core electron taken out of one atom in a supercell of 64 atoms, and the valence electrons relaxed (ΔSCF). Our own script subtracts the reference crystal's result", "program": "VASP 6.6.1, with our DFT code and pydefect 0.10.1 for a charged supercell's images", "known_error": "In our tests on 31 lines of mostly covalent crystals with a gap and no oxygen or halogen, it missed the measured shifts by 0.3 eV on average, usually too high, and by about 0.9 in diamond, AlN and ZnS, while in ionic oxides most shifts were about 1 eV too high."}, "notes": ["The hole leaves the supercell charged. The screening part includes a correction of +0.13 eV for its periodic images, with the electrons' permittivity of 12.8 that our DFT code gives in r²SCAN.", "Counted from the valence band's top, as the known error's measurements of such crystals are too, a shift tells as much of that top as of the atom's charge. Counted from the Fermi level, as most spectra are, the line would lie higher by up to that top's real distance from the conduction band. The top is r²SCAN's, whose error differs between kinds of state, so a small shift between two crystals with unlike tops may be the functional's.", "A positive shift is a higher binding energy than the reference's. The initial-state part is from the level's depth in the ground state, and the screening part is positive where the hole is screened less well than in the reference. Satellites, vibrations and surfaces are left out.", "The level's depth is from the crystal's own cell, and the screening part from two runs of the supercell with the same settings, with the hole and without. There the hole's atom is a species of its own, and the others may have softer PAW files.", "The reference was calculated at its measured structure."], "caution": "The crystal's structure or ground state is in some doubt; see the notes after the results.", "structure": {"cell": {"a": 12.114}, "sites": [["In", "16e", 0.1251, 0.1251, 0.1251], ["In", "16e", 0.6228, 0.6228, 0.6228], ["As", "4a", 0, 0, 0], ["As", "24g", 0.5004, 0.25, 0.25], ["P", "4b", 0.5, 0.5, 0.5]], "relaxed_in": "r²SCAN+rVV10", "starting_structure": "an ordered model of a disordered alloy, made by putting other elements into a structure from the Materials Project or the Crystallography Open Database and relaxing it with the learned potential PET-OMat"}, "values": {"binding_energy_from_the_valence_band_top_eV": 127.85, "binding_energy_shift_eV": -1.65, "initial_state_part_eV": -1.83, "screening_part_eV": 0.18, "counted_from": "the valence band's top", "reference_counted_from": "the Fermi level"}, "ground_state": {"method": "r²SCAN+rVV10", "program": "our DFT code", "energy_above_hull_meV_per_atom": 2, "magnetic_order": "none"}, "notes_on_the_results": {"notes": ["The remaining notes are on the crystal's structure and ground state.", "In r²SCAN+rVV10, a gap as narrow as this crystal's is often half the real one, or less."]}, "run_times": {"this_property": ["Our DFT code, r²SCAN DFPT permittivity and Born charges with their ground state (16 atoms, 4×4×4 k-mesh, 7×7×7 k-mesh for the density and further k-points of its own for the field's response): 78 s on 16 vCPUs (AMD EPYC).", "pydefect, image-charge correction: 2 s on 4 vCPUs (Intel Xeon).", "Its runs, timed or not, include those on its reference."]}}